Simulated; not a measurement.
{"defect": "C in place of Si (an antisite)", "place": "3.8 Å into the 4H-SiC from interface 1, 4H-SiC(11-20) under SiO₂", "stack": "SiO₂ on 4H-SiC(11-20)", "series": ["C on the Si site of 4H-SiC in a stack of SiO₂ on 4H-SiC(11-20), by its depth at interface 1, 4H-SiC(11-20) under SiO₂"], "model": "The clean cell has 247 atoms and is 10.7 × 10.1 Å in the plane. It repeats 15 Å of 4H-SiC and 11 Å of amorphous SiO₂, with no vacuum. In the plane the 4H-SiC has r²SCAN's lattice constant (a = 3.078 Å). The film is one small, fully bonded network of about 2.2 g/cm³, which stands in for the glass. Interface 1 has seven Si–O, four C–Si and three C–O bonds to the film. Interface 2 has seven Si–O, five C–Si and two C–O bonds to the film. The cell is one of 48 networks that were annealed by switching bonds under a model of springs, with four H atoms on chosen sorts of site. The learned potential PET-MAD relaxed the lowest, and r²SCAN chose among eight for a low energy, a clean gap, a small field in the channel and a usual density. The cell was aged until 47 anneals and pushes with PET-MAD proposed nothing that r²SCAN put 0.01 eV lower. r²SCAN then relaxed its atoms and its period. A real interface has many local structures, and this is only one.", "method": "Plane-wave PAW DFT in our DFT code, with waves that fade out about a cutoff of 510 eV and end at 561, the one k-point (¼, ¼, ¼) and 0.01 eV of Gaussian smearing. The meta-GGA r²SCAN and the screened hybrid HSE06 each relaxed all the atoms, at a fixed lattice. The learned potential PET-MAD, which knows no charge, relaxed 50 starts near this site and proposed 13 forms. Rough neutral single points, and then the relaxed states' orbitals, suggested which charges could be stable with the Fermi level between about -0.2 and 3.4 eV on HSE06's scale below. No charge past ±4 was tried, nor past ±2 in a cell that differs from the clean one only by an O atom or an added H. r²SCAN relaxed the likeliest forms, and some that were built by rule, with the charge +2, +1, 0, −1 or −2. In each charge that it held, it also relaxed any new form among the lowest two that another learned potential found from those forms and 32 or more distortions. That search had two rounds, whose starts and forms are counted together, repeats included. The second had more and other distortions, and handed up to twice as many forms to r²SCAN. HSE06 relaxed the lowest of them and further starts, with the charge +1, 0, −1 or −2. Each charge's lowest state was then solved again, in every functional, with a free spin and a search for lower electronic states. A charge counts only if it stays at the defect. Its periodic images are removed by this study's own solution of Komsa and Pasquarello's model, with a Gaussian charge and a fitted dipole between layers of calculated permittivity, lined up at the far atoms. As a check, HSE06 relaxed each state again in a cell of twice the area, without that search. A layer's band edges are calculated apart, in the same functional on a k-mesh, and lined up by the potential at its inner atoms. They are the bulk material's, and lack a thin layer's confinement, though a monolayer's are those of the lone sheet. A crystal's have r²SCAN's shift from spin–orbit coupling, which nothing else has, and a glass's lie in the tails of its bands. No energy has vibrations or temperature.", "known_errors": "Against 10 measured levels of dangling bonds at Si and SiC under SiO₂, HSE06 was 0.58 eV off on average (28% of the gap). That failed our check, as it did no better between like cases than predicting no change. On Si its +1/0 levels were on average 0.31 eV too low (28%), and its 0/−1 levels 0.13 eV too high (12%). On SiC those of a C adatom over a second-layer C, which may not be the measured centre, were 2.01 eV too high (62%). On the hollow site, which was tried afterwards, its +1/0 level was 0.43 eV too low (13%), and its 0/−1 level 0.92 eV too high (28%). Against 46 measured levels of main-group defects in bulk crystals, placed in the middle of such stacks' channels, HSE06 gave a value for 43, and was 0.13 eV off on average (7% of the gap). That missed our marks, but beat predicting no change between like cases. Against 24 measured levels of transition metals placed likewise, HSE06 was 0.18 eV off on average (13% of the gap). That passed our check. Against 9 measured levels in insulators, which are less surely assigned, HSE06 gave a value for 7, and was 0.54 eV off on average (8% of the insulator's calculated gap), mostly too low. That missed our marks, but beat predicting no change between like cases. Against 36 measured valence offsets at insulators, HSE06 was 0.73 eV off on average (36% of their size), mostly too low. That missed our marks, but beat predicting no change between like cases. HSE06's isotropic hyperfine couplings were a median of 22% from 9 measured ones. That missed our marks, but beat predicting no change between like cases. A 4×4 k-mesh moved r²SCAN's formation energies of seven defects by up to 0.03 eV (about 1%) in a stack on Si that is 12 Å wide, and a Si vacancy's by 0.18 eV (about 5%) in one of 11 Å. The search for forms had one round unless the method says two, and it can miss a lower one, above all in a glass. After one round, a harder search put some charge over 0.1 eV lower in r²SCAN in 18 of 70 random defects, by 0.55 eV on average (19% of those formation energies) and up to 1.3. After two, a third round did so in 8 of 50 others, by 0.47 eV on average (23% of those formation energies) and up to 1.0. A state with fewer than two unpaired electrons had our DFT code's light search for lower electronic states, and its standard one lowered none of 180 such states. In 139 defects, VASP's r²SCAN levels on the same structures differed by 0.02 eV on average (0.8% of the first layer's HSE06 gap).", "notes": ["None of the other charges that were tried gave HSE06 a deep level in that range. This cell can't show a shallow level."], "conventions": "Edges, levels and orbitals count from each functional's own valence edge of 4H-SiC, where that layer comes nearest to the defect. A formation energy has the Fermi level there, and exchanges atoms with graphite and Si. A solid element has its r²SCAN structure, a dense k-mesh, and no spin unless it's Cr, Mn, Fe, Co or Ni. Atoms keep their numbers in the clean stack. The near atoms' places count from the defect's centre, with z across the layers. Each is at its periodic image nearest that, so a bond may cross the cell's edge. An IAO charge is an atom's charge in our DFT code's intrinsic atomic orbitals.", "the_site_in_the_clean_stack_in_HSE06": {"atoms": [{"atom": "Si119", "bonds_angstrom": ["C 1.882", "C 1.885", "C 1.894", "C 1.897"], "bond_angles_degrees": [108.7, 109.3, 109.3, 109.4, 109.5, 110.6], "iao_charge": 1.05}]}, "band_edges_eV": {"HSE06": {"4H-SiC": {"valence": 0.0, "conduction": 3.13}, "amorphous SiO₂": {"valence": -2.39, "conduction": 5.08}}, "HISS": {"4H-SiC": {"valence": 0.0, "conduction": 3.67}, "amorphous SiO₂": {"valence": -2.72, "conduction": 5.83}}, "TASK": {"4H-SiC": {"valence": 0.0, "conduction": 2.96}, "amorphous SiO₂": {"valence": -2.21, "conduction": 6.28}}, "r²SCAN": {"4H-SiC": {"valence": 0.0, "conduction": 2.6}, "amorphous SiO₂": {"valence": -1.99, "conduction": 4.37}}, "G₀W₀ from HSE06, in the bulk crystal, on HSE06's scale, with no like correction to the defect's levels": {"known_error": "G₀W₀'s edges aren't shown to be better than the hybrids'. It has no vertex terms or vibrations, its gap of Si is 1.41 eV, or 26% over the 1.12 measured at room temperature, and a start from r²SCAN made seven crystals' gaps 6 to 15% narrower.", "4H-SiC": {"valence": -0.68, "conduction": 3.01}}}, "lowest held charges as the Fermi level rises through the gap of 4H-SiC": {"HSE06": ["0"], "HISS": ["0"], "TASK": ["0"], "r²SCAN": ["0"]}, "U = E(q+1) + E(q−1) − 2E(q), in eV, by q": {"0": {"r²SCAN": 3.76}}, "charge_states": [{"charge": "0", "formation_energy_eV": {"HSE06": 3.87, "HISS": 4.21, "r²SCAN": 3.92}, "in_HSE06": {"net_spin_moment_mu_B": 0, "atoms": [{"atom": "C248", "bonds_angstrom": {"C126": 1.662, "Si107": 1.916, "Si125": 1.927, "Si139": 1.935}, "bond_angles_degrees": [102.5, 105.1, 105.5, 113.3, 114.4, 114.9], "iao_charge": -0.76}, {"atom": "Si107", "bonds_angstrom": {"C94": 1.868, "C108": 1.888, "C98": 1.901, "C248": 1.916}, "bond_angles_degrees": [107.6, 107.7, 108.6, 108.9, 110.5, 113.5], "iao_charge": 1.03, "iao_charge_in_the_clean_stack": 1.06}, {"atom": "C126", "bonds_angstrom": {"C106": 1.651, "C138": 1.657, "C248": 1.662, "C120": 1.691}, "bond_angles_degrees": [108.6, 109.2, 109.4, 109.7, 109.9, 110.1], "iao_charge": 0.09, "iao_charge_in_the_clean_stack": -1.06}, {"atom": "Si125", "bonds_angstrom": {"C112": 1.872, "C116": 1.886, "C144": 1.89, "C248": 1.927}, "bond_angles_degrees": [107.2, 108.7, 108.9, 109.1, 109.8, 113.1], "iao_charge": 1.04, "iao_charge_in_the_clean_stack": 1.07}, {"atom": "Si139", "bonds_angstrom": {"C158": 1.855, "C140": 1.877, "C130": 1.913, "C248": 1.935}, "bond_angles_degrees": [105.8, 107.0, 107.1, 109.2, 110.2, 117.4], "iao_charge": 1.02, "iao_charge_in_the_clean_stack": 1.05}], "new_bonds_angstrom": {"C106–C126": 1.65, "Si107–C248": 1.92, "C120–C126": 1.69, "Si125–C248": 1.93, "C126–C138": 1.66, "C126–C248": 1.66, "Si139–C248": 1.94}, "broken_bonds_angstrom": {"Si107–C126": 3.01, "Si125–C126": 3.0, "C126–Si139": 3.04}, "largest_move_of_a_host_atom_angstrom": {"within 5 Å": 1.88, "beyond": 0.06}, "included_correction_for_periodic_images_eV": 0.0, "near_atoms_angstrom": {"C248": [0.0, 0.0, 0.0], "C126": [-1.57, 0.55, 0.0], "Si107": [1.04, 0.57, -1.51], "Si125": [0.13, -1.92, 0.02], "Si139": [1.07, 0.59, 1.5], "C138": [-2.34, 0.0, 1.36], "C106": [-2.36, 0.0, -1.34], "C120": [-1.54, 2.24, -0.01], "C158": [0.22, -0.04, 3.02], "Si127": [0.21, 3.03, 0.01], "C94": [0.2, -0.07, -3.05], "C112": [-0.71, -2.59, -1.52], "C108": [1.1, 2.46, -1.53], "C144": [-0.75, -2.61, 1.55], "C140": [1.13, 2.47, 1.55], "C116": [1.91, -2.55, 0.07], "C98": [2.83, -0.07, -1.48], "C130": [2.88, -0.02, 1.58]}}, "change of HSE06's formation energy in a cell of twice the area, eV": 0.0}], "to_add_to_HSE06's_formation_energies_eV": {"with Si from 4H-SiC that is in equilibrium with the element C": -0.55, "with C from 4H-SiC that is in equilibrium with the element Si": 0.55}, "HSE06's levels beyond that range, without the electronic search, eV": {"+1/0": -0.49, "0/−1": 3.77, "0/−2": 3.56}, "charges_tried_and_not_held": {"r²SCAN": {"+2": "a hole lay in the stack's own filled states, wholly or in part"}}, "agreement_of_the_functionals": {"formation_energies_of_one_sign": "1 of 1"}, "run_times": ["r²SCAN relaxation in our DFT code (247 atoms): 31 s on 16 vCPUs (AMD EPYC).", "search of the defect's forms with the learned potential PET-MAD, 2 runs (247 atoms): 230 to 309 s each on 16 vCPUs (Intel Xeon).", "r²SCAN single point with a search for lower states in our DFT code (247 atoms): 78 s on 16 vCPUs (AMD EPYC).", "r²SCAN rough single points on the proposed forms in our DFT code, 3 runs (247 atoms): 26 to 65 s each on 16 vCPUs (AMD EPYC, AMD EPYC 9755).", "r²SCAN relaxation in our DFT code, 31 runs (247 atoms): 9 to 18 s each on one H100.", "relaxations with a learned potential, and not DFT, 9 runs (247 atoms): 3 to 16 s each on one shared H100.", "r²SCAN single point with a search for lower states in our DFT code, 5 runs (247 atoms): 10 to 21 s each on one H100.", "HSE06 relaxation in our DFT code (247 atoms): 183 s on 16 vCPUs (AMD EPYC).", "HSE06 single point with a search for lower states in our DFT code (247 atoms): 29 s on one H200.", "HSE06 relaxation in our DFT code, 6 runs (247 to 494 atoms): 12 to 23 s each on one H100.", "HSE06 single point with a search for lower states in our DFT code (247 atoms): 32 s on one H100.", "HISS single point with a search for lower states in our DFT code (247 atoms): 41 s on one H100.", "HISS single point with a search for lower states in our DFT code (247 atoms): 47 s on one H200.", "TASK single point with a search for lower states in our DFT code (247 atoms): 10 s on one H100.", "TASK single point with a search for lower states in our DFT code (247 atoms): 69 s on 16 vCPUs (AMD EPYC).", "HSE06 relaxation in our DFT code (494 atoms): 749 s on 32 vCPUs (AMD EPYC)."]}